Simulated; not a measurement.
{"formula": "FeB", "space_group": "Pnma", "property": "electric field gradients and quadrupole couplings", "method": {"name": "r²SCAN", "program": "dft", "known_error": "In our tests on 74 crystals, none a known magnet or with a U, 83 quadrupole couplings lay typically 10% from the measured ones, but small ones can be far off, and in four salts with nearly degenerate d orbitals Fe's Mössbauer splittings were mostly 1.6 to 3 times too large."}, "notes": ["The gradients are for atoms at rest. Vzz is the tensor's principal value of largest size. A coupling is the size of eQVzz/h, for the isotope's tabulated quadrupole moment Q (Stone, IAEA, INDC(NDS)-0833, 2021).", "The remaining notes are on the crystal's structure and ground state.", "A real form can lie above another if it is made at high pressure or temperature. DFT can also misrank two forms, as r²SCAN puts rutile above anatase, and hcp Co above bcc.", "r²SCAN puts the magnetic metals Cr, Fe and Co too low in energy beside many of their compounds, so one that has been made can seem unstable, most of all where that element is among its competing phases.", "r²SCAN can give a metal moments that are too large, or that the real one lacks, and can choose the wrong order."], "caution": "Some of these results are doubtful; see the notes after them.", "structure": {"cell": {"a": 5.488, "b": 2.926, "c": 4.05}, "sites": [["Fe", "4c", 0.1806, 0.25, 0.1207], ["B", "4c", 0.0357, 0.25, 0.6156]], "relaxed_in": "r²SCAN", "starting_structure": "a measured one from the Crystallography Open Database"}, "values": {"sites": {"Fe": {"Vzz_1e21_V_per_m2": -3.12, "asymmetry": 0.23}, "B": {"Vzz_1e21_V_per_m2": 0.27, "asymmetry": 0.68, "isotope": "11B", "quadrupole_coupling_size_MHz": 0.264, "highest_NQR_line_MHz": 0.142}}}, "ground_state": {"method": "r²SCAN", "program": "dft", "energy_above_hull_meV_per_atom": 20, "magnetic_order": "antiferromagnetic"}, "notes_on_the_results": {"notes": ["By Löwdin's projections, B's p orbital along the axis of Vzz holds 0.94 electrons, and the two across it 0.94 each on average. These counts move charge from anions to cations, so they compare only between sites with like neighbours, and to about 0.03 electron. So small an imbalance says little about the gradient.", "At Fe, a coarser mesh of k-points may change the gradient by up to a quarter, or by 0.04 × 10²¹ V/m² where it is small.", "The gradients are those of the magnetic state, whose order, uneven filling of the orbitals or slight distortion can give a site a gradient or an asymmetry that the structure's symmetry forbids. Where it makes a site's atoms differ, the largest is given. Vzz runs from −0.23 to +0.27 at B and from −3.12 to −1.13 at Fe. An NQR line leaves out the hyperfine field of that order, which would split it.", "The remaining notes are on the crystal's structure and ground state.", "The crystal lies 20 meV per atom above another structure of this formula, one from the Materials Project in space group Cmcm.", "In its magnetic order, a distortion strains the crystal by up to 0.3% and shifts atoms by up to 0.04 Å, which is averaged out in the structure that is given."]}, "run_times": {"this_property": ["r²SCAN single point with electric field gradients, 2 runs (16 atoms, spin-polarised): 89 s (648 k-points) and 2.5 min (1,320 k-points) on 16 vCPUs (Intel Xeon).", "r²SCAN single point (16 atoms, 648 k-points, spin-polarised): 85 s on 16 vCPUs (Intel Xeon).", "Together these used 86 vCPU-minutes."]}}